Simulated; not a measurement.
{"formula": "CuCo2Cr6Se12", "space_group": "C2/m", "property": "orbital make-up of the electronic states", "method": {"name": "r²SCAN, with Löwdin's projections of the states", "program": "our DFT code", "known_error": "In our tests on 61 crystals, our DFT code and VASP agreed within 0.05 eV on a centre and 1 point on a share nine times in ten, but another choice of orbitals often changes a share by 10 to 60% of itself, and typically moves a centre by 0.1 eV, or by 0.3 for an early metal's d and 0.7 for a metal's p."}, "notes": ["Our DFT code projects the states on free atoms' orbitals, made orthogonal by Löwdin's method, and our own script averages over energy, so counts and shares are approximate.", "A shell's centre is the mean energy of the middle 80% of its filled states, over all its element's atoms, and its marks are the means around their 10% and 90% points. Its count includes its share of the bonds, so a formally empty shell has one too.", "Energies are from the Fermi level, and states are counted down to −12 eV, or −17 for Cr 3d and Se 4p. A shell may have gaps between its marks, so its centre is a mean and needn't be a level. Weight in a distant band can pull a mark far out, and the centre too.", "Densities of states are of both spins, and are converged to about 5%, except beside narrow peaks and in dips. Those at the Fermi level are averaged over about 0.1 eV, so beside a steep edge they take in its tail.", "The rest of the states lies in shells that aren't named, such as most elements' outer s, or in no orbital, as between the atoms. Most metals' empty p shells aren't projected on, so their neighbours' counts and shares take in part of that weight.", "These states are calculated without spin–orbit coupling, which would split Se 4p.", "The remaining notes are on the crystal's structure and ground state.", "Without a U, r²SCAN can turn an insulating sulfide or selenide with moments into a metal, as r²SCAN did GaV₄S₈ in our tests, though most such metals had no gap in HSE06 either.", "r²SCAN can give a metal moments that are too large, or that the real one lacks, and can choose the wrong order."], "caution": "The crystal's structure or ground state is in some doubt; see the notes after the results.", "structure": {"cell": {"a": 13.152, "b": 3.652, "c": 17.19, "beta": 103.88}, "sites": [["Cu", "2a", 0, 0, 0], ["Co", "4i", 0.3352, 0, 0.3331], ["Cr", "4i", 0.1693, 0, 0.4253], ["Cr", "4i", 0.1674, 0, 0.9091], ["Cr", "4i", 0.501, 0, 0.2442], ["Se", "4i", 0.0227, 0, 0.6548], ["Se", "4i", 0.0271, 0, 0.1528], ["Se", "4i", 0.3066, 0, 0.1831], ["Se", "4i", 0.3082, 0, 0.6754], ["Se", "4i", 0.3567, 0, 0.9912], ["Se", "4i", 0.3628, 0, 0.484]], "relaxed_in": "r²SCAN", "starting_structure": "a calculated one from the Materials Project"}, "values": {"filled_shells": {"Cu 3d": {"electrons_per_atom": 9.7, "centre_eV": -2.33, "lower_mark_eV": -3.7, "upper_mark_eV": -1.0}, "Co 3d": {"electrons_per_atom": 7.5, "centre_eV": -2.81, "lower_mark_eV": -4.8, "upper_mark_eV": -1.0}, "Cr 3d": {"electrons_per_atom": 4.8, "centre_eV": -2.27, "lower_mark_eV": -5.0, "upper_mark_eV": -0.9}, "Se 4p": {"electrons_per_atom": 4.6, "centre_eV": -3.22, "lower_mark_eV": -5.4, "upper_mark_eV": -0.9}}, "states_at_the_fermi_level_per_eV_per_atom": 0.23, "mean_states_per_eV_per_atom_in_ranges_from_the_fermi_level": {"−1.5 to 0 eV": 0.8, "−0.3 to 0 eV": 0.32, "0 to 0.3 eV": 0.14, "0 to 1.5 eV": 0.28}, "shares_at_the_fermi_level_percent": {"Se 4p": 65, "Cr 3d": 15, "Cu 3d": 11, "Co 3d": 5, "the rest": 4}, "states_at_the_fermi_level_per_eV_per_atom_of_its_element": {"Cu 3d": 0.52, "Co 3d": 0.13, "Cr 3d": 0.12, "Se 4p": 0.26}}, "ground_state": {"method": "r²SCAN", "program": "our DFT code", "energy_above_hull_meV_per_atom": 50, "magnetic_order": "antiferromagnetic", "kind_of_order_is_decided_in_this_method": false}, "notes_on_the_results": {"notes": ["Within 1.5 eV of the Fermi level the density of states, per eV and atom and averaged over about 0.1 eV, is highest (1.26) at −1.40 eV. Within 1.5 eV of the Fermi level it is lowest (0.050) at +0.35 eV.", "The remaining notes are on the crystal's structure and ground state.", "The magnetic order is undecided, since the lowest states are too close to rank with confidence."]}, "run_times": {"this_property": ["Our DFT code, r²SCAN single point with density of states (42 atoms, 10×10×10 k-mesh, 19×19×19 k-mesh for the density of states, spin-polarised): 3.3 h on 32 vCPUs (Intel Xeon)."]}}